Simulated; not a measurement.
{"formula": "Y3ScO6", "space_group": "Cmc2_1", "property": "surface energy and band edges", "of": {"face": "(1 1 0)", "termination": "O, with YO at 0.51 Å beneath it as cut"}, "method": {"name": "r²SCAN on a slab, with HSE06 for the band edges that are marked so", "program": "dft", "known_error": "In our tests on ten faces, ionisation energies were on average 0.4 eV off in HSE06 and 0.8 in r²SCAN, and up to 1.1 and 1.7 too low (MgO), and seven faces' affinities 0.3 and 0.4 eV off on average, and up to 0.9 and 1.2; the surface energy is untested."}, "notes": ["The band edges are the crystal's own, and leave out the face's states in the gap.", "The cut breaks 20.5 Y–O (2.30 to 2.76 Å) and 5.1 Sc–O (2.35 Å) bonds per nm², for the two new faces together.", "The slab is bare and stoichiometric. A learned potential (PET-OMat) chose its cut and starting positions, from which r²SCAN relaxed it, with its middle held. A reconstruction may have been missed.", "The remaining notes are on the crystal's structure and ground state.", "The gap in r²SCAN is typically 20 to 30% too narrow, by our tests."], "caution": "Some of these results are doubtful; see the notes after them.", "structure": {"cell": {"a": 8.909, "b": 10.938, "c": 5.533}, "sites": [["Y", "4a", 0, 0.1028, 0], ["Y", "8b", 0.1998, 0.3874, 0.053], ["Sc", "4a", 0, 0.3388, 0.57], ["O", "4a", 0, 0.2775, 0.2254], ["O", "4a", 0, 0.4825, 0.8346], ["O", "8b", 0.1557, 0.2477, 0.7494], ["O", "8b", 0.1608, 0.0147, 0.2743]], "relaxed_in": "r²SCAN", "starting_structure": "a calculated one from the Alexandria database", "slab": {"atoms": 60, "thickness_A": 20.7, "surface_cell": {"a": 5.53, "b": 7.05, "gamma": 90.0}}}, "values": {"surface_energy_J_per_m2": 1.06, "ionisation_energy_eV": 5.43, "electron_affinity_eV": 1.13, "ionisation_energy_hse06_eV": 6.09, "electron_affinity_hse06_eV": 0.7, "gap_at_face_eV": 4.03, "empty_surface_states_below_conduction_bottom_eV": 0.27, "tensile_surface_stress_averaged_over_directions_N_per_m": -0.4, "outer_atoms_move_out_from_slab_middle_A": {"O": -0.28}}, "ground_state": {"method": "r²SCAN", "program": "dft", "energy_above_hull_meV_per_atom": 66, "magnetic_order": "none"}, "notes_on_the_results": {"notes": ["The lowest of the face's empty states lies only 1.40 eV under the vacuum level, and so may reach well outside the face.", "The surface stress isn't converged with thickness: a thinner slab gives 0.1 N/m.", "The remaining notes are on the crystal's structure and ground state.", "The crystal lies 66 meV per atom above another structure of this formula, one built by analogy with a form of Ho₃ScO₆, in space group R-3."]}, "run_times": {"this_property": ["The learned potential PET-OMat, first guess at the structure, which DFT may not use (20 atoms): 13 s on 4 vCPUs (Intel Xeon).", "The learned potential PET-OMat, screening and relaxations of candidate slabs, 4 runs (at most 128 atoms): from 3.0 min (1 face) to 8.2 min (13 faces) on 16 vCPUs (AMD EPYC), summing to 18 min.", "r²SCAN relaxation in a fixed cell, 4 runs (cell with vacuum): from 21 s (40 atoms, 9 k-points, 6 steps) to 56 s (100 atoms, 6 k-points, 7 steps) on 16 vCPUs (Intel Xeon), summing to 2.7 min.", "r²SCAN single point, 13 runs: from 9 s (40 atoms, 12 k-points, cell with vacuum) to 12 min (100 atoms, 56 k-points, cell with vacuum) on 16 vCPUs, summing to 33 min.", "r²SCAN single point, 5 runs: from 24 s (20 atoms, 48 k-points) to 47 s (20 atoms, 63 k-points) on 4 vCPUs (Intel Xeon), summing to 2.9 min.", "r²SCAN single point with band energies, 2 runs (cell with vacuum): 2.0 min (60 atoms, 12 k-points, bands at 22 k-points) and 2.7 min (100 atoms, 8 k-points, bands at 18 k-points) on 16 vCPUs (Intel Xeon).", "r²SCAN single point with band energies (20 atoms, 36 k-points, bands at 1 k-point): 17 s on 4 vCPUs (Intel Xeon).", "HSE06 single point with band energies (20 atoms, 36 k-points, bands at 3 k-points): 62 s on 16 vCPUs (Intel Xeon).", "HSE06 single point, 2 runs (6 k-points, cell with vacuum): 69 s (40 atoms) and 71 s (60 atoms) on 16 vCPUs.", "Together these used 17 vCPU-hours.", "These runs were for 5 cuts of its faces together."]}}